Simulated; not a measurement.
{"material": "In(101) on Mo-ended MoC(0001) (tungsten carbide structure)", "family": "metal films on conducting carbides and nitrides", "design": {"metal": "In(101)", "substrate": "MoC(0001):Mo"}, "interface": "In(101) on Mo-ended MoC(0001) (tungsten carbide structure)", "metal_structure": "body-centred tetragonal", "model": "A clean film on a clean face, at 0 K. It is strained to a common cell with at least six of its atoms to a layer, and never to a smaller one or a multiple of that, even where the two lattices match, so it usually meets the face at many different sites. The work of adhesion is the work to part them, or twice the metal's surface energy if that is less. The contact angle follows from it by the Young–Dupré equation.", "method": "r²SCAN+rVV10 with PAW at 450 eV, in the DFT code. The learned potential PET-MAD searched for the face's reconstruction and the film's placing, and DFT relaxed the lowest that it found, with the ceramic's lower half held and the film's outer layers rigid. There is no dipole correction. Each material's crystal and surface energy, and an insulator's band edges, were calculated once beforehand, and aren't among this design's timed runs.", "check_against_measurements": {"summary": "The work of adhesion was compared with published wetting, mostly read at second hand (Samsonov 1980, Xiao 1996, Nicholas 1998, Frage 2002, and others). Nearly all is of liquid drops, whose works were divided by 0.78, the median ratio of the liquids' measured tensions to the calculated surface energies. Only six pairs on these crystals were scored, too few for a verdict. Changes between Ag, Cu, Co and Ni on TiN were 0.89 J/m² off, against 1.68 for predicting none. The one change of substrate was 2.7 J/m² off, against a single doubtful angle for Co on ZrN, so the least change is supported only for a change of metal. On TiN and TiC, Ag, Cu, Co and Sn came out 0.5 to 1.2 J/m² too high. Pairs that reacted in the laboratory or were disputed were left out, though some are allowed here, such as Co on TiC. The angle was not scored, and the height is unchecked. Those six are all on the rock salt structure. Two that were found later, Cu on Mo₂C and Ag on Ti₂SnC, were missed by 0.1 and 0.2 J/m². The second was calculated to wet fully, so its value is just twice silver's surface energy. The other structures are unchecked, as are films of Sb, Bi and compounds.", "properties": {"work of adhesion": {"bar": "missed, with an error in a change of 1.30 J/m² where at most 0.45 was allowed, on 4 independent changes where 8 were needed", "least_change_taken_as_resolved": "1.5 J/m²"}}}, "warnings": ["This face's ending names its highest atoms, or an ionic crystal's highest cation, which needn't make up its whole outer plane."], "caution": "Some of these results are doubtful; see the notes after them.", "work_of_adhesion_J_per_m2": 1.03, "work_to_part_J_per_m2": 2.85, "work_to_part_before_sides_relax_J_per_m2": 3.08, "work_to_part_by_PET_MAD_J_per_m2": 2.73, "given_back_as_sides_relax_J_per_m2": {"film": 0.2, "ceramic": 0.02}, "contact_angle_degrees": 0, "metal_surface_energy_J_per_m2": 0.52, "ceramic_surface_energy_mean_of_both_faces_J_per_m2": 5.04, "first_layer_above_highest_ceramic_atom_angstrom": 2.4, "first_layer_to_nearest_ceramic_atom": {"In–Mo": {"least_angstrom": 2.82, "mean_angstrom": 2.86, "film_atoms": 7, "film_atoms_near_the_least": 7, "near_means_within_angstrom": 0.35}, "In–C": {"least_angstrom": 3.76, "mean_angstrom": 3.81, "film_atoms": 7, "film_atoms_near_the_least": 7, "near_means_within_angstrom": 0.35}}, "in_the_top_angstrom_of_a_cell_of_the_bare_face": "1 Mo", "area_angstrom2": 65.8, "film_principal_strains": [0.0207, -0.0302], "angle_as_laid_between_film_shortest_in_plane_bond_and_face_shortest_repeat_degrees": 19.1, "k_mesh": [4, 4, 1], "crystals": ["MoC is indexed in P-6m2, with a = 2.906 Å, c = 2.815 Å, as DFT relaxed it. It started from the Materials Project's entry mp-2305, which PET-MAD relaxed first."], "structure_relaxed_by_PET_MAD": {"cell_angstrom": [[8.718, 0.0, 0.0], [4.359, 7.55, 0.0], [0.0, 0.0, 28.307]], "elements": ["Mo", "Mo", "Mo", "Mo", "Mo", "Mo", "Mo", "Mo", "Mo", "C", "C", "C", "C", "C", "C", "C", "C", "C", "Mo", "Mo", "Mo", "Mo", "Mo", "Mo", "Mo", "Mo", "Mo", "C", "C", "C", "C", "C", "C", "C", "C", "C", "Mo", "Mo", "Mo", "Mo", "Mo", "Mo", "Mo", "Mo", "Mo", "C", "C", "C", "C", "C", "C", "C", "C", "C", "In", "In", "In", "In", "In", "In", "In", "In", "In", "In", "In", "In", "In", "In", "In", "In", "In", "In", "In", "In", "In", "In", "In", "In", "In", "In", "In", "In"], "positions_angstrom": [[4.381, 7.548, 12.237], [1.449, 2.529, 12.239], [2.906, 5.067, 12.201], [7.29, 7.532, 12.181], [4.332, 2.492, 12.2], [5.85, 5.015, 12.199], [10.157, 7.539, 12.182], [7.261, 2.499, 12.239], [8.727, 5.051, 12.183], [4.377, 5.866, 10.873], [1.453, 0.847, 10.854], [2.904, 3.37, 10.872], [7.27, 5.864, 10.843], [4.357, 0.839, 10.841], [5.803, 3.343, 10.873], [10.176, 5.874, 10.842], [7.279, 0.837, 10.854], [8.713, 3.345, 10.854], [0.003, 0.002, 9.428], [1.451, 2.518, 9.428], [2.91, 5.034, 9.422], [2.903, 0.002, 9.408], [4.357, 2.52, 9.423], [5.811, 5.03, 9.423], [5.816, 0.002, 9.408], [7.265, 2.514, 9.428], [8.719, 5.029, 9.408], [4.359, 5.872, 8.069], [1.453, 0.839, 8.069], [2.906, 3.356, 8.069], [7.265, 5.872, 8.069], [4.359, 0.839, 8.069], [5.812, 3.356, 8.069], [10.171, 5.872, 8.069], [7.265, 0.839, 8.069], [8.718, 3.356, 8.069], [8.718, 0.001, 6.581], [10.171, 2.518, 6.581], [11.624, 5.034, 6.581], [2.906, 0.001, 6.581], [4.359, 2.518, 6.581], [5.812, 5.034, 6.581], [5.812, 0.001, 6.581], [7.265, 2.518, 6.581], [8.718, 5.034, 6.581], [4.36, 5.873, 5.5], [1.454, 0.84, 5.5], [2.907, 3.357, 5.5], [7.266, 5.873, 5.5], [4.36, 0.84, 5.5], [5.813, 3.357, 5.5], [10.172, 5.873, 5.5], [7.266, 0.84, 5.5], [8.719, 3.357, 5.5], [8.609, 3.64, 14.594], [11.523, 3.51, 14.63], [13.255, 5.876, 14.62], [11.43, 8.164, 14.592], [17.445, 6.707, 14.549], [14.83, 8.326, 14.584], [14.436, 3.183, 14.624], [14.502, 5.458, 17.344], [8.829, 6.606, 17.446], [11.956, 7.657, 17.436], [18.092, 9.786, 17.383], [15.059, 8.779, 17.458], [12.547, 10.884, 17.467], [11.277, 4.571, 17.405], [15.25, 3.054, 20.108], [9.646, 4.133, 20.108], [12.76, 5.211, 20.108], [10.269, 7.368, 20.108], [15.873, 6.29, 20.108], [13.382, 8.447, 20.108], [16.496, 9.526, 20.108], [16.435, 4.667, 22.807], [10.831, 5.745, 22.807], [13.944, 6.824, 22.807], [11.454, 8.981, 22.807], [17.058, 7.902, 22.807], [14.567, 10.06, 22.807], [13.322, 3.588, 22.807]]}, "structure_relaxed_by_DFT": {"cell_angstrom": [[8.718, 0.0, 0.0], [4.359, 7.55, 0.0], [0.0, 0.0, 28.307]], "elements": ["Mo", "Mo", "Mo", "Mo", "Mo", "Mo", "Mo", "Mo", "Mo", "C", "C", "C", "C", "C", "C", "C", "C", "C", "Mo", "Mo", "Mo", "Mo", "Mo", "Mo", "Mo", "Mo", "Mo", "C", "C", "C", "C", "C", "C", "C", "C", "C", "Mo", "Mo", "Mo", "Mo", "Mo", "Mo", "Mo", "Mo", "Mo", "C", "C", "C", "C", "C", "C", "C", "C", "C", "In", "In", "In", "In", "In", "In", "In", "In", "In", "In", "In", "In", "In", "In", "In", "In", "In", "In", "In", "In", "In", "In", "In", "In", "In", "In", "In", "In"], "positions_angstrom": [[4.381, 7.556, 12.248], [1.437, 2.525, 12.246], [2.903, 5.079, 12.224], [7.283, 7.524, 12.206], [4.316, 2.492, 12.224], [5.855, 5.008, 12.224], [10.149, 7.547, 12.209], [7.262, 2.491, 12.246], [8.726, 5.047, 12.206], [4.382, 5.865, 10.91], [1.459, 0.844, 10.894], [2.9, 3.376, 10.908], [7.269, 5.86, 10.875], [4.353, 0.84, 10.877], [5.797, 3.339, 10.909], [10.177, 5.877, 10.878], [7.273, 0.83, 10.894], [8.711, 3.349, 10.893], [0.003, -0.001, 9.436], [1.451, 2.517, 9.435], [2.909, 5.035, 9.431], [2.904, -0.0, 9.422], [4.355, 2.517, 9.43], [5.812, 5.027, 9.43], [5.814, 0.0, 9.422], [7.263, 2.512, 9.435], [8.718, 5.029, 9.422], [4.359, 5.872, 8.069], [1.453, 0.839, 8.069], [2.906, 3.356, 8.069], [7.265, 5.872, 8.069], [4.359, 0.839, 8.069], [5.812, 3.356, 8.069], [10.171, 5.872, 8.069], [7.265, 0.839, 8.069], [8.718, 3.356, 8.069], [8.718, 0.001, 6.581], [10.171, 2.518, 6.581], [11.624, 5.034, 6.581], [2.906, 0.001, 6.581], [4.359, 2.518, 6.581], [5.812, 5.034, 6.581], [5.812, 0.001, 6.581], [7.265, 2.518, 6.581], [8.718, 5.034, 6.581], [4.36, 5.873, 5.5], [1.454, 0.84, 5.5], [2.907, 3.357, 5.5], [7.266, 5.873, 5.5], [4.36, 0.84, 5.5], [5.813, 3.357, 5.5], [10.172, 5.873, 5.5], [7.266, 0.84, 5.5], [8.719, 3.357, 5.5], [8.545, 3.613, 14.644], [11.48, 3.585, 14.668], [13.345, 5.873, 14.671], [11.474, 8.102, 14.651], [17.443, 6.685, 14.61], [14.874, 8.389, 14.638], [14.385, 3.104, 14.665], [14.533, 5.422, 17.507], [8.897, 6.586, 17.552], [12.02, 7.641, 17.579], [18.131, 9.769, 17.549], [15.091, 8.755, 17.59], [12.576, 10.834, 17.595], [11.323, 4.524, 17.558], [15.211, 3.094, 20.33], [9.607, 4.172, 20.33], [12.72, 5.251, 20.33], [10.23, 7.408, 20.33], [15.834, 6.33, 20.33], [13.343, 8.487, 20.33], [16.457, 9.565, 20.33], [16.396, 4.707, 23.029], [10.792, 5.785, 23.029], [13.905, 6.864, 23.029], [11.414, 9.021, 23.029], [17.019, 7.942, 23.029], [14.528, 10.099, 23.029], [13.283, 3.628, 23.029]]}, "work_of_adhesion_is_capped": "The calculated work to part is larger than the metal's own work of cohesion, so the work of adhesion is the latter. The work to part is the interface's, and a margin of under about 0.1 J/m² doesn't settle which would break first.", "notes_on_the_results": {"warnings": ["The first layer's atoms have moved sideways against one another by 0.7 Å in rms, so that layer has turned or rearranged under the rest of the film, and the results are for that structure. In PET-MAD this placing takes 2.73 J/m² to part, against a median of 2.72 for all 16."]}, "run_times": ["search of a film's placings with PET-MAD (82 atoms): 56 s on 16 vCPUs (AMD EPYC).", "r²SCAN+rVV10 relaxation of a slab, 6 runs (28 to 82 atoms): 44 to 451 s each on 16 vCPUs (AMD EPYC, Intel Xeon)."]}